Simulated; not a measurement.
{"formula": "Sm2Ti2O5S2", "space_group": "I4/mmm", "property": "relaxed structure and ground state", "method": {"name": "PBEsol", "program": "VASP 6.6.1", "in_general": "The crystal is relaxed with density functional theory in VASP, a plane-wave PAW code, using PBEsol, a GGA functional, with spin. DFT starts from a learned potential's guess (PET-MAD or PET-OMat) where that lies near the starting structure, and from the starting structure too where the guess goes far. A few collinear magnetic orders are tried wherever a moment survives, and the relaxation keeps the starting symmetry unless such an order lowers it. All this is at 0 K, for perfectly ordered crystals, without zero-point energy, spin–orbit coupling, a Hubbard U or long-range dispersion forces. VASP gives the energies, forces and stresses, and our own optimiser moves the atoms and the cell, with the stress corrected for the finite cutoff.", "caveats": ["Sm's empty 4f level may really lie below the conduction band, and narrow the gap.", "Holding 4f in the core can leave false steps in formation energy against La and Lu, which keep it in the valence. We haven't measured them in PBEsol. A frozen 4f shell overstates the lanthanides' contraction. In our r²SCAN tests against measured cells, insulators' volumes were typically 2% too large with Pr or Nd and 1 to 2% too small with Dy to Tm, against 0.5% too large with Y, La or Lu.", "Our PAW files hold the 4f electrons of Sm in the core, as those of a trivalent ion, so its 4f moments and levels are left out unless a method treats that shell by name."]}, "notes": ["Sm is calculated as trivalent, with its 4f electrons held in the core, so their moment and levels are left out.", "Holding 4f in the core can leave false steps in formation energy against La and Lu, which keep it in the valence. We haven't measured them in PBEsol. A frozen 4f shell overstates the lanthanides' contraction. In our r²SCAN tests against measured cells, insulators' volumes were typically 2% too large with Pr or Nd and 1 to 2% too small with Dy to Tm, against 0.5% too large with Y, La or Lu. Sm's empty 4f level may really lie below the conduction band, and narrow the gap."], "structure": {"cell": {"a": 3.801, "c": 22.84}, "sites": [["Sm", "4e", 0, 0, 0.3337], ["Ti", "4e", 0, 0, 0.0786], ["O", "2a", 0, 0, 0], ["O", "8g", 0, 0.5, 0.098], ["S", "4e", 0, 0, 0.2046]], "relaxed_in": "PBEsol", "starting_structure": "a measured one from the Crystallography Open Database", "before_relaxation": {"space_group": "I4/mmm", "cell": {"a": 3.819, "c": 22.964}, "sites": [["Sm", "4e", 0, 0, 0.3338], ["Ti", "4e", 0, 0, 0.0781], ["O", "2a", 0, 0, 0], ["O", "8g", 0, 0.5, 0.0975], ["S", "4e", 0, 0, 0.2037]]}}, "values": {"volume_Å3_per_atom": 15.0, "density_g_per_cm3": 5.44, "formation_energy_eV_per_atom": -2.985, "band_gap_eV": 0.73, "least_direct_gap_eV": 0.73, "magnetic_order_without_4f_moments": "none"}, "measured": ["Measured at an unlisted temperature: a = 3.819 Å and c = 22.964 Å (C. R. Acad. Sci. Paris, T. 1, Serie II 2, 93, 1999; COD 1009075). The relaxed volume is 1.5% smaller. In the measured cell, the relaxed fractional coordinates put every atom within 0.03 Å of its measured place."], "notes_on_the_results": {"notes": ["Relaxed Sm₂Ti₂O₅S₂: space group I4/mmm, 11 atoms in the primitive cell, 15.00 Å³ per atom, 5.44 g/cm³", "Neighbours: Sm has 4 O at 2.46 Å and 5 S (4 at 2.83 and 1 at 2.95 Å). Ti has 5 O (1 at 1.79 and 4 at 1.95 Å) and 1 S at 2.88 Å [TiO₅S octahedron, uneven bonds, angles 77 to 103°]. O1 has 2 Ti at 1.79 Å (180° apart). O2 has 2 Ti at 1.95 Å (154° apart) and 2 Sm at 2.46 Å. S has 5 Sm (4 at 2.83 and 1 at 2.95 Å) and 1 Ti at 2.88 Å. The shortest Sm–Ti distance is 3.35 Å, Ti–Ti 3.59 Å and Sm–Sm 3.80 Å.", "Formation energy: −2.985 eV per atom, from rhombohedral Sm (space group R-3m), ω-Ti (space group P6/mmm; PBEsol puts this form 14 meV per atom lower than hcp Ti), O₂ molecules and orthorhombic S₈ (space group Fddd).", "Magnetism: no moments survive from a start with parallel spins. Sm's 4f moment is left out, since its 4f electrons are held in the core.", "Band gap (PBEsol): 0.73 eV, direct, at Γ. The valence bands are as high at the zone-boundary point k = (0, 0, 1), to within 0.01 eV. Here k is in the reciprocal axes of the conventional cell."]}, "run_times": {"this_calculation": ["VASP, PBEsol single point, 3 runs (11 atoms): from 38 s (128 k-points) to 40 s (200 k-points) on 16 vCPUs, summing to 1.9 min.", "The learned potential PET-OMat, finite-difference Hessian to precondition DFT's relaxation (11 atoms): 12 s on 4 vCPUs (AMD EPYC).", "VASP, PBEsol relaxation (11 atoms, 72 k-points, 3 steps): 65 s on 16 vCPUs (Intel Xeon).", "VASP, PBEsol single point with band energies (11 atoms, 128 k-points, bands at 103 k-points): 1.7 min on 16 vCPUs (Intel Xeon).", "Together these used 77 vCPU-minutes."]}}